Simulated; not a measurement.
{"title": "F• breaking the last Si–Si back bond of (*Si)SiF₃, on Si(100)-(2×1), with one F on each dimer atom (after 2 F₂)", "sort": "a radical's attack on the last back bond", "process": "chemical etching, by neutral molecules or atoms in a vacuum, with no ions, light or solvent", "equation": "(*Si)SiF₃ + F(g) → *Si• + SiF₄(g)", "notation": "A star marks an atom that is bound to the rest of the solid, a dot a dangling bond, and (g) one molecule or atom in the gas.", "surface": "Si(100)-(2×1), with one F on each dimer atom. The surface had already been through (*Si)₂(*SiF)SiF + F₂(g) → (*Si)₂SiF₂ + *SiF₂. Then came (*Si)₂SiF₂ + F₂(g) → (*Si)SiF₃ + *SiF. Each earlier step gave the lowest such product that a search found, whatever its barrier.", "molecules": ["F, fluorine atom"], "series": [{"series": "A radical breaks one of a surface atom's bonds (the surface: Si(100)-(2×1), with one F on each dimer atom; the site: 1; the bond: to *Si (a back bond); the atom's end groups: F₃; the atom's bonds to the solid: 1; the atom that the radical attacks: the reacting one; the earlier steps: 2 × F₂)", "what_changes": "the etchant", "here": "F"}, {"series": "A radical breaks one of a surface atom's bonds (the etchant: F; the surface: Si(100)-(2×1), with one F on each dimer atom; the site: 1; the bond: to *Si (a back bond); the atom's end groups: F₃; the atom's bonds to the solid: 1; the atom that the radical attacks: the reacting one; the earlier steps: 2 × F₂)", "what_changes": "the reacting element", "here": "Si"}, {"series": "A radical breaks one of a surface atom's bonds (the etchant: F; the surface: Si(100)-(2×1), with one F on each dimer atom; the site: 1; the atom's end groups: F₃; the atom's bonds to the solid: 1; the atom that the radical attacks: the reacting one; the earlier steps: 2 × F₂; the kind of bond: one to the solid)", "what_changes": "the atom's replaced neighbours", "here": "none, bond to *Si (a back bond)"}, {"series": "A radical breaks one of a surface atom's bonds (the etchant: F; the atom's end groups: F₃; the atom's bonds to the solid: 1; the atom that the radical attacks: the reacting one; the earlier steps: 2 × F₂; the kind of bond: one to the solid)", "what_changes": "the surface and its site", "here": "Si(100)-(2×1), with one F on each dimer atom; site 1; (*Si)SiF₃; bond to *Si (a back bond)"}, {"series": "A radical breaks one of a surface atom's bonds (the etchant: F; the surface: Si(100)-(2×1), with one F on each dimer atom; the site: 1; the atom's end groups at first: F; the atom that the radical attacks: the reacting one; the kind of bond: one to the solid; the earlier steps' gas: F₂)", "what_changes": "the number of earlier steps on that atom, and where an atom has unlike bonds the one that breaks", "here": "2, (*Si)SiF₃, bond to *Si (a back bond)"}, {"series": "A radical breaks one of a surface atom's bonds (the etchant: X; the surface: Si(100)-(2×1), with one X on each dimer atom; the site: 1; the bond: to *Si (a back bond); the atom's end groups: X₃; the atom's bonds to the solid: 1; the atom that the radical attacks: the reacting one; the earlier steps: 2 × X₂)", "what_changes": "the halogen X", "here": "F"}], "method": {"slab": "The slab was cut from the bulk crystal, with 7 atomic layers and an H-capped back. The lowest 2 layers and their H are held. For this record DFT relaxed all but the 32 held atoms of the slab's 84 (Si₅₆H₁₆F₁₂), in a periodic cell of 10.87 by 10.87 Å at 90° (1.18 nm²) that is 25 Å high.", "dft": "Plane-wave PAW DFT, with a cutoff of 570 eV (around which the plane waves fade out), a 2×2 mesh of k-points shifted from Γ by 0.5 and 0.5 of a step, Gaussian smearing of 0.01 eV and a dipole correction. Each gas is one molecule in a box, at the same cutoff. Structures were converged on r²SCAN+rVV10's own forces, to 0.03 eV/Å unless a doubt says otherwise, by our optimiser, in which a learned potential only chooses the next point. Each energy is then a single point with a search for lower electronic states, magnetic ones included. The values in HSE06-D3(BJ), rev-vdW-DF2 and RPBE are such single points on r²SCAN+rVV10's structures, and not those methods' own minima or saddles. RPBE has no dispersion term, so can put a state that dispersion binds, as it does a large adsorbed molecule, far too high.", "search": "Paths were searched with the potential PET-MAD (PET-MAD-S 1.6, learned from r²SCAN without spin), with D3(BJ) added. From 1 choice of reacting atoms it relaxed 109 poses with the bonds half made, tried to climb from 4 of them to saddles, and drove the bonds from 10 other starts, and found 13 paths, repeats included. One of the lowest paths was then tried in DFT. A lower path, or another reaction altogether, may exist. Any barrier between the gas and the path's start wasn't searched for in DFT. Beside those counts, a second search from 21 new starts, with another learned potential, offered DFT no further path. Paths that begin after some other reaction were refused. The lowest product was also sought by a second search, from new starts.", "clusters": "A value “on a cluster” is the slab's in HSE06-D3(BJ), plus the named method's less HSE06-D3(BJ)'s on H9F4Si5, which is cut from each structure around the reacting atoms, with H on its 9 cut bonds. A gas is its own cluster. Those runs are the DFT code's, all-electron and scalar-relativistic, with the functionals in x2c-TZVPPall with added diffuse functions, and with no counterpoise correction. CCSD(T) is on restricted Hartree–Fock orbitals, with a frozen core and frozen natural orbitals, in x2c-TZVPPall, and MP2 adds the step to x2c-QZVPPall with diffuse functions, without extrapolating. Whatever the cluster leaves out, such as most of a molecule's binding by dispersion, stays the hybrid's. As a test of the cut, the change from r²SCAN+rVV10 to HSE06-D3(BJ) in the reaction energy differs by 0.14 eV between cluster and slab, or 3% of that value.", "zero_point_terms": "They are harmonic, from the vibrations of 9 atoms at and around the reacting bonds, with all the others held.", "warnings": "The optimiser's points go through the program's interface for dynamics, which can warn of a trajectory's energy whenever the search jumps to an unrelated structure. A real change of electronic state at a given structure shows against its single point, and is then listed as a doubt."}, "known_errors": ["For five abstractions of H from silanes and germane by H or Br atoms in the gas, whose measured activation energies are 0.03 to 0.22 eV, r²SCAN+rVV10 and HSE06-D3(BJ) gave no barrier, and CCSD(T) on r²SCAN+rVV10's paths was 67% too low, so all missed our mark. The highest step of one atom's removal didn't predict the measured activation energies of eight whole etches of Si and SiO₂, and missed our mark. Three of those, all by halogens or their atoms, had a stage for which no path to a stable product was found, and the other five were off by 0.8 eV on average (about 80%).", "In a random 44 steps with a whole barrier, a harder search from another seed moved that by a mean 0.04 eV (3%), and lowered no highest saddle by over 0.05 eV, but in two it found only a barrier 0.3 or 0.5 eV (5 or 48%) higher. Of eight with a partial or stray path, it lowered one by 1.05 eV (75% of those barriers' mean). Of 11 with no barrier, it gave a saddle in one. ", "Energies are electronic ones, extrapolated to no smearing, with no zero-point, thermal or entropy terms and no spin–orbit coupling. They hold for this slab and coverage, and the slab's size wasn't varied for this case.", "A surface that earlier steps prepared may not be in its lowest form. ", "The earlier steps leave the group in a pit, where its neighbours' new atoms can press on it, and its leaving relieves that strain. "], "doubts": ["Semilocal DFT spreads an unpaired electron too widely, which usually lowers a radical's barriers, and can remove them.", "Some of these results are doubtful; see the notes after them."], "reacting_bonds": {"mechanism_searched": "The radical binds to the reacting Si atom, and the bond parts. An attack on the bond's other atom is another step.", "site_and_mechanism": "directly", "bonds_to_form": ["Si49–F85"], "bonds_to_break": ["Si49–Si41"]}, "outcome": "No barrier was found along this path. DFT followed it downhill to the reacted state. It starts 0.20 eV below the reactants apart, with the gas's nearest atom 3.0 Å from one of the surface's. The step's largest rise is from the path's end to the products apart.", "values": [{"quantity": "barrier from the path's start to its end", "definition": "No saddle was found, in r²SCAN+rVV10. The other methods didn't test that.", "eV": {"r²SCAN+rVV10": 0.0}}, {"quantity": "largest rise", "definition": "Each method's own largest rise from one state to a later one, between the reactants and the products, among the states that it calculated. In r²SCAN+rVV10 it's from the path's end to the products apart.", "eV": {"r²SCAN+rVV10": 0.48, "CCSD(T) on a cluster": 0.37, "HSE06-D3(BJ)": 0.4, "rev-vdW-DF2": 0.34, "RPBE": 0.0, "ωB97M-V on a cluster": 0.38}, "agreement": "The slab's 3 methods with dispersion span 0.14 eV, or 29% of r²SCAN+rVV10's value.", "zero_point_term_to_add_eV": {"r²SCAN+rVV10": -0.02}}, {"quantity": "reaction energy", "definition": "The energy of the products apart less that of the reactants apart. It's negative where the step releases energy. The surface after was relaxed from this path's end, and may not be in its lowest form.", "eV": {"r²SCAN+rVV10": -4.32, "CCSD(T) on a cluster": -4.48, "HSE06-D3(BJ)": -4.24, "rev-vdW-DF2": -4.55, "RPBE": -5.11, "ωB97M-V on a cluster": -4.34}, "agreement": "The slab's 3 methods with dispersion agree on the sign, and span 0.31 eV, or 7% of r²SCAN+rVV10's value. RPBE, without dispersion, has the same sign as r²SCAN+rVV10.", "zero_point_term_to_add_eV": {"r²SCAN+rVV10": 0.05}}, {"quantity": "reaction energy before anything leaves", "definition": "The energy of the path's end less that of the reactants apart.", "eV": {"r²SCAN+rVV10": -4.8, "CCSD(T) on a cluster": -4.85, "HSE06-D3(BJ)": -4.64, "rev-vdW-DF2": -4.88, "RPBE": -4.82, "ωB97M-V on a cluster": -4.72}, "agreement": "The slab's 3 methods with dispersion agree on the sign, and span 0.24 eV, or 5% of r²SCAN+rVV10's value. RPBE, without dispersion, has the same sign as r²SCAN+rVV10.", "zero_point_term_to_add_eV": {"r²SCAN+rVV10": 0.07}}, {"quantity": "desorption energy of what leaves", "definition": "The energy of the products apart less that of the path's end. It includes the surface's relaxation afterwards, and no barrier to it was searched for.", "eV": {"r²SCAN+rVV10": 0.48, "CCSD(T) on a cluster": 0.37, "HSE06-D3(BJ)": 0.4, "rev-vdW-DF2": 0.34, "RPBE": -0.28, "ωB97M-V on a cluster": 0.38}, "agreement": "The slab's 3 methods with dispersion agree on the sign, and span 0.14 eV, or 29% of r²SCAN+rVV10's value. RPBE, without dispersion, has the opposite sign to r²SCAN+rVV10.", "zero_point_term_to_add_eV": {"r²SCAN+rVV10": -0.02}}], "notes": ["A separate search over sites and conformers found no product of this equation alone that lies more than 0.05 eV below this path's."], "states": {"about": "All of these are r²SCAN+rVV10's, unless a key names another method. An atom's number is its place in the cell, and a bonded neighbour is any atom within about 1.3 times the sum of the covalent radii, which at a saddle can be a mere contact. Energies count from the surface before the step, with any arriving gas far away. Bader's charges are left out where their basins were doubtful, and on a slab with covalent bonds between like atoms, where their signs can mislead. Löwdin's are on another scale, and are too positive by the electrons that their orbitals miss, as their mean shows. Atoms' moments are Hirshfeld's. A slab's gap and edges are those of the whole thin slab at its k-points, surface states and underside included, so they aren't the material's own. Those points omit Γ, so they can overstate even the slab's gap, and serve only to compare states. Where a molecule has no bound empty level, its LUMO is a state of its box. The dipole is the whole cell's, and is positive where its positive end is on top.", "in_order": [{"state": "the surface before the step", "is": "a minimum", "lengths_Å": {"Si49–Si41": 2.33}, "bonded_neighbours_Å": {"Si41": "Si49 2.33, Si50 2.35, Si34 2.36, Si37 2.37", "Si49": "F81 1.57, F73 1.59, F83 1.59, Si41 2.33"}, "loewdin_charges_e": {"Si41": -0.11, "Si49": 1.7, "mean of all atoms": 0.05}, "gap_eV": {"r²SCAN+rVV10": 1.62, "HSE06-D3(BJ)": 2.08}, "band_edges_from_the_vacuum_eV": {"r²SCAN+rVV10": {"highest_filled": -6.85, "lowest_empty": -5.24}, "HSE06-D3(BJ)": {"highest_filled": -7.24, "lowest_empty": -5.17}}, "dipole_e_Å": -1.06}, {"state": "the arriving gas", "is": "an atom of F", "bonded_neighbours_Å": {"F85": "none"}, "loewdin_charges_e": {"F85": 0.0, "mean of all atoms": 0.0}, "moments_muB": {"molecule": 1.0, "F85": 1.0}}, {"state": "the path's start", "is": "no minimum, but the point from which DFT's free relaxation began, as the potential's search placed it", "energy_eV": -0.2, "lengths_Å": {"Si49–F85": 3.46, "Si49–Si41": 2.35}}, {"state": "the path's end", "is": "a minimum", "energy_eV": -4.8, "lengths_Å": {"Si49–F85": 1.55, "Si49–Si41": 4.6}, "bonded_neighbours_Å": {"Si41": "Si37 2.32, Si50 2.32, Si34 2.34", "Si49": "F85 1.55, F81 1.56, F73 1.57, F83 1.57", "F85": "Si49 1.55"}, "loewdin_charges_e": {"Si41": 0.04, "Si49": 2.14, "F85": -0.46, "mean of all atoms": 0.05}, "moments_muB": {"cell": 1.0, "Si41": 0.52}, "gap_eV": {"r²SCAN+rVV10": 0.9, "HSE06-D3(BJ)": 1.25}, "dipole_e_Å": -0.92}, {"state": "the surface after the step", "is": "a minimum", "bonded_neighbours_Å": {"Si41": "Si37 2.32, Si50 2.32, Si34 2.34"}, "loewdin_charges_e": {"Si41": 0.04, "mean of all atoms": 0.05}, "moments_muB": {"cell": 1.0, "Si41": 0.53}, "gap_eV": {"r²SCAN+rVV10": 0.92, "HSE06-D3(BJ)": 1.27}, "band_edges_from_the_vacuum_eV": {"r²SCAN+rVV10": {"highest_filled": -6.41, "lowest_empty": -5.49}, "HSE06-D3(BJ)": {"highest_filled": -6.69, "lowest_empty": -5.42}}, "dipole_e_Å": -0.96}, {"state": "the leaving gas", "is": "a molecule of SiF₄", "lengths_Å": {"Si49–F85": 1.56}, "bonded_neighbours_Å": {"Si49": "F83 1.56, F85 1.56, F81 1.56, F73 1.56", "F85": "Si49 1.56"}, "loewdin_charges_e": {"Si49": 2.19, "F85": -0.47, "mean of all atoms": 0.06}, "homo_lumo_gap_eV": {"r²SCAN+rVV10": 10.51, "HSE06-D3(BJ)": 11.53}}]}, "structures": {"about": "Positions in Å of the reacting groups and the atoms that hold them, with the vacuum along +z. The minima and saddles are r²SCAN+rVV10's. The slab is periodic in its plane, so two bonded atoms may be printed a cell apart.", "the path's start": "Si34 2.75 8.23 12.45; Si37 5.32 5.41 12.40; Si41 4.15 6.91 13.81; Si49 2.84 6.71 15.76; Si50 6.04 7.75 14.94; F73 2.81 8.22 16.22; F81 3.43 5.81 16.89; F83 1.31 6.36 15.51; F85 1.48 6.90 18.93", "the path's end": "Si34 2.72 8.17 12.45; Si37 5.41 5.42 12.29; Si41 4.21 6.85 13.67; Si49 1.40 5.98 17.21; Si50 5.95 7.67 14.97; F73 2.30 7.02 16.46; F81 2.24 4.71 17.54; F83 0.21 5.57 16.27; F85 0.86 6.59 18.53"}, "notes_on_the_results": {"doubts": ["The program warned of the electronic state or energy of the path's end (changed spin)."]}, "run_times": ["search for the lowest product with the learned potential PET-MAD and D3(BJ), 3 runs (82 to 85 atoms): 101 to 282 s each on 16 vCPUs (AMD EPYC, Intel Xeon).", "r²SCAN+rVV10 relaxation, with the learned potential PET-MAD choosing the steps, 11 runs (80 to 85 atoms): 30 to 2,635 s each on 16 vCPUs (AMD EPYC).", "r²SCAN+rVV10 single point, with a search for lower electronic states, 13 runs (80 to 85 atoms): 46 to 1,390 s each on 16 vCPUs (AMD EPYC).", "r²SCAN+rVV10 relaxation of a molecule in the DFT code, with the learned potential PET-MAD choosing the steps, 4 runs (1 to 5 atoms): 16 to 36 s each on 8 vCPUs (AMD EPYC).", "r²SCAN+rVV10 single point of a molecule in the DFT code, with a search for lower electronic states, 4 runs (1 to 5 atoms): 18 to 32 s each on 8 vCPUs (AMD EPYC).", "relaxations with the learned potential PET-MAD and D3(BJ) (84 atoms): 162 s on 8 vCPUs (AMD EPYC).", "search for the step's paths with the learned potential PET-MAD and D3(BJ) (85 atoms): 628 s on 16 vCPUs (Intel Xeon).", "starts for a second search with the learned potential PET-MAD and D3(BJ) (85 atoms): 147 s on 8 vCPUs (AMD EPYC).", "searches for saddles and their ends with a learned potential, and not DFT (85 atoms): 81 s on one shared H100.", "r²SCAN+rVV10 search for saddles and their ends in the DFT code, with the learned potential PET-MAD choosing the steps (85 atoms): 1,560 s on 16 vCPUs (AMD EPYC).", "first guesses at the step's saddles with the learned potential PET-MAD and D3(BJ) (85 atoms): 89 s on 16 vCPUs (Intel Xeon).", "relaxations with a learned potential, and not DFT (80 atoms): 8 s on one shared H100.", "checks of the proposed structures with the learned potential PET-MAD and D3(BJ) (85 atoms): 30 s on 8 vCPUs (AMD EPYC).", "rev-vdW-DF2 single point of a molecule in the DFT code, with a search for lower electronic states, 2 runs (1 to 5 atoms): 17 s each on 8 vCPUs (AMD EPYC).", "RPBE single point of a molecule in the DFT code, with a search for lower electronic states, 2 runs (1 to 5 atoms): 8 to 10 s each on 8 vCPUs (AMD EPYC).", "HSE06-D3(BJ) single point of a molecule in the DFT code, with a search for lower electronic states, 2 runs (1 to 5 atoms): 10 to 16 s each on 8 vCPUs (AMD EPYC).", "rev-vdW-DF2 single point, with a search for lower electronic states (84 atoms): 48 s on 16 vCPUs (AMD EPYC).", "RPBE single point, with a search for lower electronic states (84 atoms): 48 s on 16 vCPUs (AMD EPYC).", "HSE06-D3(BJ) single point, with a search for lower electronic states (84 atoms): 18 s on one H100.", "rev-vdW-DF2 single points on 2 structures in the DFT code, with a search for lower electronic states (85 atoms): 222 s on 16 vCPUs (AMD EPYC).", "RPBE single points on 2 structures in the DFT code, with a search for lower electronic states (85 atoms): 211 s on 16 vCPUs (AMD EPYC).", "HSE06-D3(BJ) single points on 2 structures in the DFT code, with a search for lower electronic states (85 atoms): 35 s on one H200.", "r²SCAN+rVV10 force constants by finite differences in the DFT code, 3 runs (80 to 85 atoms): 496 to 1,433 s each on 16 vCPUs (AMD EPYC).", "r²SCAN+rVV10 force constants by finite differences in the DFT code, 2 runs (1 to 5 atoms): 24 to 86 s each on 8 vCPUs (AMD EPYC).", "single points of a molecule or a capped cluster in HSE06-D3(BJ), ωB97M-V, r²SCAN+rVV10, in a triple-zeta basis, in the DFT code, 5 runs (1 to 18 atoms): 3 to 24 s each on 8 vCPUs (AMD EPYC).", "CCSD(T) of a molecule or a capped cluster in a triple-zeta basis, with MP2 in a quadruple-zeta one, in the DFT code, 2 runs (17 to 18 atoms): 76 to 360 s each on 16 vCPUs (AMD EPYC).", "CCSD(T) of a molecule or a capped cluster in a triple-zeta basis, with MP2 in a quadruple-zeta one, in the DFT code, 3 runs (1 to 13 atoms): 5 to 220 s each on 8 vCPUs (AMD EPYC)."]}